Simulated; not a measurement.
{"formula": "NaHgAuS2", "space_group": "Pccm", "property": "Bader charges", "method": {"name": "r²SCAN+rVV10, with Bader's analysis of the density", "program": "our DFT code", "known_error": "In our tests on over 100 crystals, our DFT code's and VASP's mean charges of an element differed by 0.01 e in the median, and by about 0.3 e at most, in perchlorates, where our DFT code's match a calculation with all the electrons."}, "notes": ["A Bader charge is not an oxidation state: in a salt it's usually smaller, and in an alloy it also counts how the atoms share the space.", "Our own script averages the atoms' charges, and gives any maximum of the density on a bond between two like atoms of a non-metal or metalloid to those atoms.", "The values leave out spin–orbit coupling.", "The remaining notes are on the crystal's structure and ground state.", "The gap in r²SCAN+rVV10 is typically 20 to 30% too narrow, by our tests."], "values": {"mean_charges_e": {"Na": 0.86, "Hg": 0.6, "Au": -0.09, "S": -0.68}, "mean_basin_volumes_Å3": {"Na": 9.3, "Hg": 24.0, "Au": 28.8, "S": 27.2}}, "structure": {"cell": {"a": 5.167, "b": 6.275, "c": 7.188}, "sites": [["Na", "2e", 0, 0, 0.25], ["Hg", "2h", 0.5, 0.5, 0.25], ["Au", "2d", 0.5, 0, 0], ["S", "4q", 0.2321, 0.2944, 0]], "relaxed_in": "r²SCAN+rVV10", "starting_structure": "a calculated one from the Alexandria database"}, "ground_state": {"method": "r²SCAN+rVV10", "program": "our DFT code", "energy_above_hull_meV_per_atom": 51, "magnetic_order": "none"}, "run_times": {"this_property": ["Our DFT code, r²SCAN+rVV10 single point with Bader charges (10 atoms, 160 k-points): 40 s on 4 vCPUs (Intel Xeon)."]}}